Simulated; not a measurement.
{"fragment": "AlH(CH3)2Cl", "formula": "AlC2H7Cl", "face": "RhAl(110)", "about": "Part of a network of reactions for the thermal atomic layer deposition of RhAl on itself. The slab was cut from the crystal at rev-vdW-DF2's lattice (a = 2.990 Å), and is 6.4 Å thick, with its lowest 50% of atoms held and Al and Rh outermost. In rev-vdW-DF2 it had the lowest surface energy of 8 endings of 5 low-index faces that aren't polar, each in its smallest cell, at chemical potentials midway between those of the film's equilibria with its two neighbouring solids. In rev-vdW-DF2's tests of this slab with Cl, CO and an adatom, a finer k-mesh than the energies' moved an energy of adsorption by up to 0.04 eV (2.3%), a wider cell (where the site was the same) by 0.009 eV (0.5%), and more held layers by 0.06 eV (3.7%), where the percentages are of those energies' mean size.", "method": "Plane-wave PAW DFT. rev-vdW-DF2 made the structures and vibrations, from starts that learned potentials proposed, and r²SCAN+rVV10, optB88-vdW and RPBE are single points on those structures. optB88-vdW is close kin to rev-vdW-DF2, so their agreement shows little, and RPBE has no dispersion, so it binds large fragments too weakly. A star marks what is adsorbed. Each fragment is alone in its cell on a clean face, where a film that grows is crowded and rough. Energies are electronic, with no zero-point energy unless they say so. The slab is Al32Rh32, with its lowest 32 atoms held, in a cell of 1.01 nm² by 25 Å, with a dipole correction. Its k-mesh is 2×2 shifted for structures and 3×3 for energies, which are extrapolated from a Gaussian smearing of 0.2 eV. Each energy had a search for lower electronic states. rev-vdW-DF2's also tested for a magnet, and the other methods have spin only where it found one. Free molecules and solids were relaxed in rev-vdW-DF2 too, in cells and meshes of their own, and each method has one cutoff for them and the slab. Atoms count as bonded within 1.22 times the sum of their covalent radii plus 0.1 Å, and hollows of different stacking aren't told apart. Wavenumbers are with the slab held still, so by the reduced mass the stretch of a bond to one of its atoms is too low, by up to about half where that atom is much the lighter.", "search": "The learned potential PET-MAD relaxed 112 starts, which were made by docking it at random sites. It then tried 64 changes to the lowest. Another learned potential relaxed 144 more starts. DFT relaxed 5 of the proposed structures.", "known_errors": ["Against 9 binding energies of H, O and small molecules on Ru, Rh and Ir, derived from measurements, the mean absolute error was 0.33 eV (29% of the mean size) in rev-vdW-DF2, 0.49 (43%) in r²SCAN+rVV10, 0.33 (29%) in optB88-vdW and 0.29 (25%) in RPBE. In rev-vdW-DF2, all of them were too strong. RPBE's error is mostly that of NH₃ and two alkanes, which it binds too weakly or not at all. In rev-vdW-DF2, 7 differences between them of over 0.2 eV (0.61 on average) were 25% off, and 100% had the right sign. So rev-vdW-DF2 missed our pass mark (0.2 eV and 25%, with differences under 50% off and 85% right in sign). Trends between faces are barely tested. No measured case had a halogen, a precursor or a large ligand, or was on Mo or a compound.", "In all 26 whole reactions that were checked against tabulated enthalpies (of metal halides, carbonyls and RuO₄), all four methods put the way from the gaseous precursor to the film too far uphill, by a mean 1.6 to 1.9 eV a molecule (47% to 57% of the mean size). Their spread doesn't show this error, and how it's shared among the steps is unknown.", "A random 75 early fragments were searched again, about three times as hard and from another seed. In rev-vdW-DF2 that found a state over 0.1 eV lower (3% of a mean formation energy) in 6 of them, by at most 0.8 eV. The larger ones among them had had about 50 to 65 starts on PET-MAD, where later ones have 112."], "first_starts_that_became_something_else_on_PET-MAD": {"Al(CH3)2Cl* + H*": 69, "AlH(CH3)2* + Cl*": 12, "AlH(CH3)Cl* + CH3*": 3, "Al(CH3)2* + Cl* + H*": 2, "others": 1}, "formation_energy_eV": {"reaction": "Al(solid) + 2 CH4(g) + HCl(g) → AlH(CH3)2Cl* + H2(g)", "rev-vdW-DF2": -1.96, "r²SCAN+rVV10": -2.26, "optB88-vdW": -2.06, "RPBE": -0.66, "range": "1.60 eV, 92% of their mean size (0.30 eV without RPBE)", "signs": "agree"}, "in_rev-vdW-DF2": {"bonded": "Al to 2 Al and 2 Rh; C to 1 Rh; Cl to 1 Al; H to 1 Rh", "bonds_to_the_slab_Å": {"Al1–Rh(s)": [2.55, 2.56], "Al1–Al(s)": [2.89, 3.05], "C2–Rh(s)": [2.25], "Cl10–Al(s)": [2.51], "H11–Rh(s)": [1.64]}, "own_bonds_Å": {"Al1–C2": 2.38, "Al1–C6": 1.96, "Al1–Cl10": 2.3}, "bader_charge_e": -0.01, "bader_charges_e": {"Al1": 2.14, "C2": -0.4, "C6": -0.7, "Cl10": -0.84}, "work_function_eV": {"clean": 5.05, "with_it": 4.93}, "d_band_centre_of_the_bonded_atoms_when_clean_eV": -1.61, "largest_move_of_a_slab_atom_Å": 0.23, "wavenumbers_cm-1": "55 67 80 124 131 143 162 167 185 244 257 266 329 370 510 623 634 658 682 725 1184 1194 1385 1398 1400 1419 1792 2840 2906 2924 2995 2996 3011", "poses_and_their_eV_above_it_on_the_structures_mesh": [["Al to 2 Al and 2 Rh; C to 1 Rh; Cl to 1 Al; H to 1 Rh", 0.0], ["Al to 1 Al and 1 Rh; C to 1 Al and 1 Rh; H to 1 Al (×2); Cl to 1 Rh", 1.02], ["Al to 2 Al and 2 Rh; C to 1 Rh; Cl to 1 Al; H to 1 Al and 2 Rh", 1.09]], "structure_Å": "Al1 0.00 0.00 2.03; C2 1.19 2.05 2.16; H3 1.64 1.35 2.88; H4 0.33 2.55 2.62; H5 1.98 2.83 2.06; C6 -1.11 0.35 3.60; H7 -1.66 -0.56 3.90; H8 -0.52 0.69 4.47; H9 -1.87 1.13 3.39; Cl10 1.79 -1.34 2.59; H11 -0.97 -1.77 1.45; Al(s) -1.78 1.35 -0.05; Al(s) 1.78 -1.16 0.08; Rh(s) -0.91 -1.14 -0.06; Rh(s) 0.87 1.36 0.04"}, "doubts": ["Some of these results are doubtful; see the notes after them."], "notes_on_the_results": {"doubts": ["It is 1.09 eV higher in rev-vdW-DF2 in the lowest pose found with no bond past the usual limit.", "In DFT 1 of its 5 starts didn't stay whole, and the lowest of those became AlH(CH3)Cl* + CH3*, so this minimum may be a high and short-lived one, whose energy is no guide to how strongly the face binds it."]}, "run_times": ["a search for a fragment's poses with the learned potential PET-MAD (75 atoms): 332 s on 16 vCPUs (Intel Xeon).", "relaxations with a learned potential, and not DFT (75 atoms): 31 s on one shared H100.", "rev-vdW-DF2 relaxation of a slab, 6 runs (64 to 75 atoms): 21 to 202 s each on 16 vCPUs (AMD EPYC, Intel Xeon).", "rev-vdW-DF2 single point on a slab, with a search for lower electronic states, 3 runs (64 to 75 atoms): 12 to 334 s each on 16 vCPUs (AMD EPYC, Intel Xeon).", "r²SCAN+rVV10 single point on a slab, with a search for lower electronic states, 2 runs (64 to 75 atoms): 72 to 79 s each on 16 vCPUs (AMD EPYC).", "optB88-vdW single point on a slab, with a search for lower electronic states, 2 runs (64 to 75 atoms): 21 to 32 s each on 16 vCPUs (AMD EPYC).", "RPBE single point on a slab, with a search for lower electronic states, 2 runs (64 to 75 atoms): 18 to 34 s each on 16 vCPUs (AMD EPYC).", "rev-vdW-DF2 force constants of an adsorbate by finite differences in the DFT code, 2 runs (75 atoms): 456 to 1,206 s each on 16 vCPUs (AMD EPYC, Intel Xeon)."]}